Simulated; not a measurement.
{"formula": "La2NiGa12", "space_group": "P4/nbm", "property": "Bader charges", "method": {"name": "r²SCAN, with Bader's analysis of the density", "program": "our DFT code", "known_error": "In our tests on over 100 crystals, our DFT code's and VASP's mean charges of an element differed by 0.01 e in the median, and by about 0.3 e at most, in perchlorates, where our DFT code's match a calculation with all the electrons."}, "notes": ["Sites are numbered by element in the order of the structure's list, and are given only where an element's atoms differ by 0.05 e or more.", "A Bader charge is not an oxidation state: in a salt it's usually smaller, and in an alloy it also counts how the atoms share the space.", "Our own script averages the atoms' charges, and gives any maximum of the density on a bond between two like atoms of a non-metal or metalloid to those atoms.", "Electrons between the atoms, as in an electride, count as an atom's unless the density has a maximum there."], "values": {"mean_charges_e": {"La": 1.4, "Ni": -0.57, "Ga": -0.19}, "charges_of_unlike_sites_e": {"Ga1": -0.56, "Ga2": -0.43, "Ga3": 0.02, "Ga4": -0.08}, "mean_basin_volumes_Å3": {"La": 22.6, "Ni": 14.7, "Ga": 18.7}}, "structure": {"origin_choice": 2, "cell": {"a": 6.066, "c": 15.443}, "sites": [["La", "4h", 0.75, 0.25, 0.2427], ["Ni", "2c", 0.75, 0.25, 0], ["Ga", "4g", 0.25, 0.25, 0.1795], ["Ga", "4g", 0.25, 0.25, 0.3394], ["Ga", "8m", 0.0003, 0.9997, 0.0823], ["Ga", "8m", 0.0643, 0.9357, 0.5724]], "relaxed_in": "r²SCAN", "starting_structure": "a measured one from the Crystallography Open Database"}, "ground_state": {"method": "r²SCAN", "program": "our DFT code", "energy_above_hull_meV_per_atom": 2, "magnetic_order": "none"}, "run_times": {"this_property": ["Our DFT code, r²SCAN single point with Bader charges (30 atoms, 192 k-points): 44 s on 16 vCPUs (AMD EPYC)."]}}